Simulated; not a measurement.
{"formula": "CdMnIn2Cl6", "space_group": "R-3", "property": "orbital make-up of the electronic states", "method": {"name": "r²SCAN+U+rVV10 (U = 1.7 eV on Mn), with Löwdin's projections of the states", "program": "our DFT code", "known_error": "In our tests on eleven compounds of Cr to Ni, VASP's U, which acts on other orbitals than our DFT code's, gave the d states 1 to 9 points more of the valence edge, in one made the lowest empty state another band's, and moved the d states' centre up by up to 0.4 eV and the anion's p down by up to 0.6 in the five where those were compared, while another choice of orbitals often changes a share by 10 to 60% of itself."}, "notes": ["Our DFT code projects the states on free atoms' orbitals, made orthogonal by Löwdin's method, and our own script averages over energy, so counts and shares are approximate.", "A shell's centre is the mean energy of the middle 80% of its filled states, over all its element's atoms, and its marks are the means around their 10% and 90% points. Its count includes its share of the bonds, so a formally empty shell has one too.", "In our tests against measurement (in arXiv:1505.05245 and arXiv:2007.11150), r²SCAN put the d states of Zn and Cd 1.6 to 3.2 eV too high.", "Energies are from the valence-band top, and states are counted down to −12 eV, or −17 for Cd 4d, In 5s, In 5p and Cl 3p. A shell may have gaps between its marks, so its centre is a mean and needn't be a level. Weight in a distant band can pull a mark far out, and the centre too.", "The U lowers the filled states of the shell that it acts on and raises the empty ones, so these figures depend on its size.", "The shares of the highest filled and the lowest empty state are means over any states that are degenerate with them. Those within 0.3 eV can differ, since a flatter band nearby can outweigh that state.", "These states are calculated without spin–orbit coupling, which would split In 5p.", "The remaining notes are on the crystal's structure and ground state.", "In our tests on five chlorides and bromides, the gap in r²SCAN with a U was up to 1.5 eV too narrow.", "r²SCAN+U+rVV10 can choose the wrong magnetic order, or give one to a crystal that really has none."], "caution": "Some of these results are doubtful; see the notes after them.", "values": {"filled_shells": {"Cd 4d": {"electrons_per_atom": 10.0, "centre_eV": -7.66, "lower_mark_eV": -7.8, "upper_mark_eV": -7.0}, "Mn 3d": {"electrons_per_atom": 5.2, "centre_eV": -3.06, "lower_mark_eV": -4.4, "upper_mark_eV": -0.9}, "In 5s": {"electrons_per_atom": 2.0, "centre_eV": -1.7, "lower_mark_eV": -4.1, "upper_mark_eV": -0.1}, "In 5p": {"electrons_per_atom": 0.7, "centre_eV": null, "lower_mark_eV": null, "upper_mark_eV": -1.7}, "Cl 3p": {"electrons_per_atom": 5.6, "centre_eV": -2.49, "lower_mark_eV": -4.4, "upper_mark_eV": -1.1}}, "shares_within_0.3_eV_of_the_valence_band_top_percent": {"In 5s": 49, "Cl 3p": 46, "Mn 3d": 3, "In 5p": 1, "the rest": 1}, "shares_within_0.3_eV_of_the_conduction_band_bottom_percent": {"Cl 3p": 11, "In 5s": 2, "Mn 3d": 1, "the rest": 86}, "shares_of_the_highest_filled_state_percent": {"In 5s": 49, "Cl 3p": 47, "Mn 3d": 2, "the rest": 1}, "shares_of_the_lowest_empty_state_percent": {"Cl 3p": 9, "In 5s": 3, "the rest": 88}}, "structure": {"cell": {"a": 7.2, "c": 17.179}, "sites": [["Cd", "3a", 0, 0, 0], ["Mn", "3b", 0, 0, 0.5], ["In", "6c", 0, 0, 0.2538], ["Cl", "18f", 0.0083, 0.4437, 0.2496]], "relaxed_in": "r²SCAN+U+rVV10 (U = 1.7 eV on Mn)", "starting_structure": "a calculated one from the Alexandria database"}, "ground_state": {"method": "r²SCAN+U+rVV10", "program": "our DFT code", "energy_above_hull_meV_per_atom": 31, "magnetic_order": "antiferromagnetic"}, "notes_on_the_results": {"notes": ["Part of In 5p lies far down, among the s bands, which pull its lower mark down to −14.9 eV, and can pull its centre too, which comes out at −5.04 eV, so neither is given as a value.", "The rest of the states lies in shells that aren't named, such as most elements' outer s, or in no orbital, as between the atoms. At the conduction-band bottom it is so large that the named shells are a poor description. Most metals' empty p shells aren't projected on, so their neighbours' counts and shares take in part of that weight."]}, "run_times": {"this_property": ["Our DFT code, r²SCAN+U+rVV10 single point with density of states (20 atoms, 48 k-points, 384-point k-mesh for the density of states, spin-polarised): 4.9 min on 16 vCPUs (Intel Xeon)."]}}